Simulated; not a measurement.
{"formula": "LaMn6Ge6", "space_group": "Immm", "property": "orbital make-up of the electronic states", "method": {"name": "r²SCAN, with Löwdin's projections of the states", "program": "our DFT code", "known_error": "In our tests on 61 crystals, our DFT code and VASP agreed within 0.05 eV on a centre and 1 point on a share nine times in ten, but another choice of orbitals often changes a share by 10 to 60% of itself, and typically moves a centre by 0.1 eV, or by 0.3 for an early metal's d and 0.7 for a metal's p."}, "notes": ["Our DFT code projects the states on free atoms' orbitals, made orthogonal by Löwdin's method, and our own script averages over energy, so counts and shares are approximate.", "A shell's centre is the mean energy of the middle 80% of its filled states, over all its element's atoms, and its marks are the means around their 10% and 90% points. Its count includes its share of the bonds, so a formally empty shell has one too.", "Energies are from the Fermi level, and states are counted down to −12 eV, or −17 for La 5d, Ge 4s and Ge 4p. A shell may have gaps between its marks, so its centre is a mean and needn't be a level. Weight in a distant band can pull a mark far out, and the centre too.", "Densities of states are of both spins, and are converged to about 5%, except beside narrow peaks and in dips. Those at the Fermi level are averaged over about 0.1 eV, so beside a steep edge they take in its tail.", "The rest of the states lies in shells that aren't named, such as most elements' outer s, or in no orbital, as between the atoms. Most metals' empty p shells aren't projected on, so their neighbours' counts and shares take in part of that weight.", "The d shell of La is wide enough to take in part of the neighbours' states, so its weight in the filled states and at the Fermi level can be too high.", "The f shell of La is empty in the free atom, so its count is mixed in from other states, and its weight in the filled states and at the Fermi level depends much on the projection.", "The remaining notes are on the crystal's structure and ground state.", "r²SCAN can give a metal moments that are too large, or that the real one lacks, and can choose the wrong order.", "r²SCAN's large moments on Mn made several metals' volumes over 5% too large in our tests."], "caution": "The crystal's structure or ground state is in some doubt; see the notes after the results.", "structure": {"cell": {"a": 5.553, "b": 8.181, "c": 9.518}, "sites": [["La", "2a", 0, 0, 0], ["Mn", "4h", 0, 0.24, 0.5], ["Mn", "8k", 0.25, 0.25, 0.25], ["Ge", "4g", 0, 0.3516, 0], ["Ge", "4i", 0, 0, 0.33], ["Ge", "4j", 0.5, 0, 0.1623]], "relaxed_in": "r²SCAN", "starting_structure": "a calculated one from the Alexandria database"}, "values": {"filled_shells": {"La 5d": {"electrons_per_atom": 2.6, "centre_eV": -3.33, "lower_mark_eV": -8.9, "upper_mark_eV": -0.6}, "La 4f": {"electrons_per_atom": 0.2, "centre_eV": -2.0, "lower_mark_eV": -5.5, "upper_mark_eV": -0.3}, "Mn 3d": {"electrons_per_atom": 5.7, "centre_eV": -2.91, "lower_mark_eV": -4.6, "upper_mark_eV": -0.9}, "Ge 4s": {"electrons_per_atom": 1.5, "centre_eV": -8.93, "lower_mark_eV": -11.0, "upper_mark_eV": -4.4}, "Ge 4p": {"electrons_per_atom": 3.0, "centre_eV": -3.36, "lower_mark_eV": -6.9, "upper_mark_eV": -1.0}}, "states_at_the_fermi_level_per_eV_per_atom": 0.35, "mean_states_per_eV_per_atom_in_ranges_from_the_fermi_level": {"−1.5 to 0 eV": 0.54, "−0.3 to 0 eV": 0.44, "0 to 0.3 eV": 0.47, "0 to 1.5 eV": 0.7}, "shares_at_the_fermi_level_percent": {"Mn 3d": 55, "Ge 4p": 24, "La 5d": 8, "Ge 4s": 4, "La 4f": 1, "the rest": 7}, "states_at_the_fermi_level_per_eV_per_atom_of_its_element": {"La 5d": 0.37, "La 4f": 0.066, "Mn 3d": 0.42, "Ge 4s": 0.03, "Ge 4p": 0.18}}, "ground_state": {"method": "r²SCAN", "program": "our DFT code", "energy_above_hull_meV_per_atom": 102, "magnetic_order": "antiferromagnetic", "kind_of_order_is_decided_in_this_method": false}, "notes_on_the_results": {"notes": ["Within 1.5 eV of the Fermi level the density of states, per eV and atom and averaged over about 0.1 eV, is highest (0.95) at +1.35 eV. Within 1.5 eV of the Fermi level it is lowest (0.35) at the Fermi level.", "The remaining notes are on the crystal's structure and ground state.", "The magnetic order is undecided, since the lowest states are too close to rank with confidence.", "In its magnetic order, a distortion shifts atoms by up to 0.03 Å, which is averaged out in the structure that is given."]}, "run_times": {"this_property": ["Our DFT code, r²SCAN single point with density of states (26 atoms, 140 k-points, 672-point k-mesh for the density of states, spin-polarised): 16 min on 16 vCPUs (Intel Xeon)."]}}